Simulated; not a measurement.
{"formula": "HfZrO4", "space_group": "P2_1", "property": "phonon-limited carrier mobility", "of": {"carriers": "electrons"}, "method": {"name": "Iterated Boltzmann equation with all phonons and electron–phonon matrix elements in PBEsol at the structure given, dipoles and quadrupoles included, on bands that our own script fitted to HSE06's, with spin–orbit coupling in the bands but not in the permittivities", "program": "ABINIT 10.8.3, and our DFT code for HSE06's bands", "known_error": "It leaves out defects and polarons, and in our tests on oxides of early transition metals, for KTaO₃'s and anatase's electrons, it gave five and eight times the measured mobilities."}, "notes": ["The mobility is the ordered model's. Order can split the bands' edges, and scattering by disorder is left out, so the disordered alloy's may be several times lower.", "The conductivity mass is the harmonic mean over three axes.", "Values without an axis are means over directions.", "The remaining notes are on the crystal's structure and ground state.", "The gap in r²SCAN is typically 20 to 30% too narrow, by our tests."], "caution": "Some of these results are doubtful; see the notes after them.", "structure": {"cell": {"a": 5.051, "b": 5.078, "c": 5.267, "beta": 90.03}, "sites": [["Hf", "2a", 0.2324, 0, 0.032], ["Zr", "2a", 0.2341, 0.5011, 0.4687], ["O", "2a", 0.0367, 0.2498, 0.7327], ["O", "2a", 0.0386, 0.7501, 0.7709], ["O", "2a", 0.428, 0.1387, 0.3662], ["O", "2a", 0.4338, 0.6433, 0.133]], "relaxed_in": "r²SCAN", "starting_structure": "an ordered model of a disordered alloy, made by putting other elements into a structure from the Materials Project or the Crystallography Open Database and relaxing it with the learned potential PET-OMat"}, "values": {"drift_mobility_300K_cm2_per_V_s": 5.6, "drift_mobility_by_axis_300K_cm2_per_V_s": {"a": 5.7, "b": 7.6, "c": 3.4}, "weighted_mobility_300K_cm2_per_V_s": 55, "diffusion_coefficient_300K_cm2_per_s": 0.14, "momentum_relaxation_time_300K_fs": 8.4, "acoustic_branches_share_of_resistance_to_nearest_5_percent": null, "conductivity_mass_300K_in_electron_masses": 2.6, "conductivity_mass_by_axis_300K_in_electron_masses": {"a": 2.7, "b": 2.0, "c": 4.3}, "density_of_states_mass_of_all_valleys_300K_in_electron_masses": 4.6, "effective_density_of_states_300K_1e19_per_cm3": 25, "modelled_seebeck_coefficient_at_1e18_per_cm3_300K_microvolt_per_K": -630, "modelled_highest_power_factor_300K_microwatt_per_cm_K2": 5.3, "electronic_permittivity": 4.6, "static_permittivity": 24.9, "highest_phonon_energy_meV": 98}, "ground_state": {"method": "r²SCAN", "program": "our DFT code", "energy_above_hull_meV_per_atom": 19, "magnetic_order": "none"}, "notes_on_the_results": {"notes": ["Along at least one direction, the mobility isn't converged.", "Of the electrons, 95% lie in four valleys near k = (0.45, 0.35, 0.25) in the cell's reciprocal vectors and 5% in one valley at the zone-boundary point k = (0.5, 0, 0) in the cell's reciprocal vectors (59 meV further from the gap). The valleys' places and number are PBEsol's. HSE06 can misplace one valley against another by 0.1 eV, which could change the mobility severalfold.", "The acoustic phonons (the three lowest branches) cause about 5% of the resistance, as found by a run with them alone, though its mesh may be too coarse for that to hold.", "The permittivities are PBEsol's, with its gap widened by 1.71 eV, as much as HSE06 widens it between PBEsol's edges. With so large a part from the lattice, this calculation tends to overstate the static permittivity, sometimes twofold or more. 1/ε∞ − 1/ε₀, together with the polar phonons' energy, sets how strongly those of long wavelength scatter. The polar phonons that scatter most may lie below the highest. At shorter wavelengths the scattering keeps more of PBEsol's own screening.", "The Seebeck coefficient and the power factor are from a model with these carriers alone, in which the conductivity is a power of the energy, fitted to the Boltzmann equation's solution. The power factor is the highest within the doping that the model covers, at about 2 × 10²⁰ per cm³. The model leaves out scattering by dopants, screening by their carriers, and phonon drag. In our tests on 19 samples of seven crystals, within the doping that it covers, the model gave 0.3 to 1.4 times the measured Seebeck coefficients, and typically 0.8 times. It gave 1.2 to 6 times four measured power factors. Whether a crystal with so wide a gap can be doped that far isn't calculated.", "With PBEsol's own bands (conductivity mass 2.2 mₑ) and electronic permittivity (5.3), the mobility would be about 1.2 times as high. With a third as many wavevectors for the carriers, the mobility is 4% higher. That is for the mean. The coarser mesh gives 5.3 along a, 3.3 along b and 8.8 along c, so the mobility isn't converged in at least one direction. That coarser mesh, or one like it, gave the acoustic phonons' share and the values on PBEsol's own bands, which may be far off, so the share isn't among the values.", "The carriers' mesh leaves some of these values rough, and a second run, on a finer one, gave no result that could be used.", "The electrons are so heavy that they may be trapped as polarons and hop. Their mobility would then be far lower than the one calculated."]}, "run_times": {"this_property": ["ABINIT, PBEsol search for band valleys with its ground state (12 atoms, bands with spin–orbit coupling): 1.9 h on 32 vCPUs (AMD EPYC).", "ABINIT, PBEsol DFPT electron–phonon coupling with its ground state and iterative Boltzmann mobilities (12 atoms, 3×3×3 q-mesh, k-meshes up to 18×12×8 near the band edge, bands with spin–orbit coupling): 10 h on 60 vCPUs (Intel Xeon).", "ABINIT, PBEsol DFPT electron–phonon coupling with its ground state and iterative Boltzmann mobilities, unfinished (12 atoms, 3×3×3 q-mesh, bands with spin–orbit coupling): 20 h on 60 vCPUs (AMD EPYC)."]}}